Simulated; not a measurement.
{"formula": "RbAlSiO4", "space_group": "Pna2_1", "property": "relaxed structure and formation energy", "method": {"name": "r²SCAN", "program": "dft", "known_error": "On oxides and halides in our tests, it missed measured formation enthalpies by 0.07 eV per atom and volumes by 1% on average. Its competing phases and elements may have used one too. Put on one zero, their energies agreed within 0.13 meV per atom in nine of ten, but about one magnetic run in fifty ended in another state."}, "notes": ["A learned potential took the relaxation's first steps, and DFT finished it. No distortion of lower symmetry was looked for, except any that an order of spins or orbitals brings, so the crystal may be unstable against one.", "The hull is built from a list of measured and predicted phases of these elements, in the same method. Most of those were relaxed by a learned potential and then loosely by DFT, which in a few left the potential's cell as it was.", "A label such as O1 counts that element's sites, in the structure's order.", "The formation energy is relative to bcc Rb, fcc Al, diamond Si and O₂ molecules.", "Our list of phases has no other structure of this formula, so none was compared.", "The gap in r²SCAN is typically 20 to 30% too narrow, by our tests."], "values": {"formation_energy_eV_per_atom": -3.025, "energy_above_hull_meV_per_atom": 0, "cohesive_energy_eV_per_atom": 5.93, "band_gap_eV": 5.19, "gap_is_direct": true, "least_direct_gap_eV": 5.19, "density_g_per_cm3": 3.16, "volume_Å3_per_atom": 15.33, "magnetic_order": "none", "dimensions_of_bonding": 3, "is_polar": true, "nearest_neighbours_Å": {"Si–O": 1.61, "Al–O": 1.73, "Rb–O": 2.9}, "neighbours": {"Rb": "11 O at 2.90 to 3.50 Å [2 more O at 3.89 to 3.92 Å]", "Al": "4 O at 1.73 to 1.76 Å [AlO₄ tetrahedron]", "Si": "4 O (1 at 1.61, 1 at 1.62 and 2 at 1.63 Å) [SiO₄ tetrahedron]", "O1": "1 Si at 1.61 Å, 1 Al at 1.73 Å (Si–O–Al 179°) and 3 Rb (1 at 3.20, 1 at 3.36 and 1 at 3.49 Å)", "O2 and O3": "1 Si at 1.63 Å, 1 Al at 1.75 to 1.76 Å (Si–O–Al 131°) and 3 Rb (1 at 2.90 to 2.92 and 2 at 3.39 to 3.50 Å)", "O4": "1 Si at 1.62 Å, 1 Al at 1.74 Å (Si–O–Al 150°) and 2 Rb at 3.06 and 3.09 Å"}, "shortest_distances_of_other_pairs_Å": {"Al–Si": 3.07, "Rb–Al": 3.61, "Rb–Si": 3.62}, "lowest_mixture_of_other_formulas": [{"formula": "Rb2Al2Si3O10", "space_group": "Fdd2", "share_of_atoms": 0.809, "formation_energy_eV_per_atom": -3.021, "structure_is_from": "the Materials Project"}, {"formula": "RbAlO2", "space_group": "Pbca", "share_of_atoms": 0.191, "formation_energy_eV_per_atom": -2.786, "structure_is_from": "OQMD"}], "energy_above_that_mixture_meV_per_atom": -49}, "measured": ["Measured: density 3.14 g/cm³."], "structure": {"cell": {"a": 8.756, "b": 9.209, "c": 5.324}, "sites": [["Rb", "4a", 0.0011, 0.2065, 0], ["Al", "4a", 0.1875, 0.5832, 0.0196], ["Si", "4a", 0.1934, 0.416, 0.52], ["O", "4a", 0.0097, 0.415, 0.5184], ["O", "4a", 0.2423, 0.9595, 0.743], ["O", "4a", 0.2429, 0.0337, 0.2237], ["O", "4a", 0.2476, 0.7564, 0.1024]], "relaxed_in": "r²SCAN", "before_relaxation": {"source": "a calculated one from the Materials Project", "space_group": "Pna2_1", "cell": {"a": 8.908, "b": 9.343, "c": 5.38}, "sites": [["Rb", "4a", 0.0012, 0.1986, 0], ["Al", "4a", 0.1852, 0.5839, 0.0236], ["Si", "4a", 0.1922, 0.4152, 0.5241], ["O", "4a", 0.0101, 0.4113, 0.524], ["O", "4a", 0.2444, 0.9624, 0.7488], ["O", "4a", 0.2449, 0.0311, 0.2304], ["O", "4a", 0.2465, 0.7565, 0.1012]]}}, "notes_on_the_results": {"notes": ["Through its 4 O, Al shares corners with 4 Si. Through its 4 O, Si shares corners with 4 Al. That count leaves out Rb.", "The relaxed crystal is itself among the listed phases, one from the Materials Project, and the Materials Project or the COD lists a sample in its space group.", "No moments survive from a start with parallel spins.", "The band gap is direct, at Γ."]}, "run_times": {"relaxation_and_ground_state": ["The learned potential PET-MAD, first guess at the structure, which DFT may not use (28 atoms): 27 s on 4 vCPUs (Intel Xeon).", "r²SCAN single point, 2 runs (28 atoms): 21 s (24 k-points, spin-polarised) and 54 s (90 k-points) on 4 vCPUs (Intel Xeon).", "r²SCAN relaxation (28 atoms, 24 k-points, 5 steps): 19 s on 4 vCPUs (Intel Xeon 6975P-C).", "r²SCAN single point with band energies (28 atoms, 24 k-points, bands at 35 k-points): 15 s on 16 vCPUs (AMD EPYC).", "r²SCAN single point with band energies, 2 runs (28 atoms, 24 k-points): 14 s (bands at 10 k-points) and 22 s (bands at 6 k-points) on 4 vCPUs (AMD EPYC).", "Together these used 14 vCPU-minutes."]}}